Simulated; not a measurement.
{"formula": "SrCaPd2Zn", "space_group": "Imm2", "property": "surface energy and work function", "of": {"face": "(0 0 1)", "terminations": ["Sr, with Pd2Zn at 1.80 Å beneath it as cut", "Ca, with Pd2Zn at 1.77 Å beneath it as cut"]}, "method": {"name": "r²SCAN on a slab", "program": "dft", "known_error": "In our r²SCAN tests, work functions were 0.2 eV too low on average and up to 0.7 (37 faces of 16 crystals), and five elements' mean surface energies within 21% of measurement; compounds' are untested."}, "notes": ["The surface stress is rough: in our test on one face of a metal, it went from 0.8 to 1.9 N/m with the mesh and the thickness.", "The slab's two sides differ, so its energy and stress are their means, and any pair of numbers is in the order of the terminations.", "The slab is bare and stoichiometric. A learned potential (PET-OMat) chose its cut and starting positions, from which r²SCAN relaxed it, with its middle held. A reconstruction may have been missed, and no other thickness was tried."], "values": {"mean_surface_energy_J_per_m2": 0.71, "work_function_eV": [2.24, 2.33], "mean_tensile_surface_stress_averaged_over_directions_N_per_m": 1.5, "outer_atoms_move_out_from_slab_middle_A": [{"Sr": -0.03}, {"Ca": -0.2}]}, "structure": {"cell": {"a": 4.316, "b": 5.781, "c": 9.06}, "sites": [["Sr", "2a", 0, 0, 0], ["Ca", "2a", 0, 0, 0.3932], ["Pd", "4d", 0, 0.2513, 0.6985], ["Zn", "2b", 0, 0.5, 0.1973]], "relaxed_in": "r²SCAN", "starting_structure": "a calculated one from the Open Quantum Materials Database", "slab": {"atoms": 15, "thickness_A": 13.6, "surface_cell": {"a": 4.32, "b": 5.78, "gamma": 90.0}}}, "ground_state": {"method": "r²SCAN", "program": "dft", "energy_above_hull_meV_per_atom": 8, "magnetic_order": "none"}, "notes_on_the_results": {"notes": ["The cut breaks 16.0 Sr–Ca (3.73 Å), 8.0 Ca–Pd (3.12 Å), 8.0 Ca–Zn (3.50 Å), 8.0 Sr–Pd (3.09 Å) and 8.0 Sr–Zn (3.49 Å) bonds per nm², for the two new faces together."]}, "run_times": {"this_property": ["The learned potential PET-OMat, first guess at the structure, which DFT may not use (5 atoms): 16 s on 4 vCPUs (Intel Xeon).", "The learned potential PET-OMat, screening and relaxations of candidate slabs, 3 runs (at most 112 atoms): from 29 s (1 face) to 97 s (13 faces) on 16 vCPUs, summing to 2.7 min.", "r²SCAN relaxation in a fixed cell, 5 runs (cell with vacuum, 4 steps): from 19 s (15 atoms, 63 k-points) to 87 s (15 atoms, 81 k-points) on 16 vCPUs, summing to 3.8 min.", "r²SCAN single point, 7 runs: from 21 s (15 atoms, 169 k-points, cell with vacuum) to 89 s (10 atoms, 1,020 k-points) on 16 vCPUs, summing to 7.2 min.", "r²SCAN single point, 2 runs (5 atoms): 76 s (1,700 k-points) and 2.5 min (1,950 k-points) on 4 vCPUs (Intel Xeon).", "Together these used 3.9 vCPU-hours.", "These runs were for 5 cuts of its faces together."]}}